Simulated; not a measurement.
{"guest": "Cu", "face": "hexagonal MoSi₂(10-11)", "about": "Cu in place of Si, from the face inwards. That bears on whether it gathers at the face of a growing film of MoSi2, or is buried in it. The face was cut from the crystal with a = 4.61, c = 6.60 Å, with Si outermost.", "method": "Plane-wave PAW DFT in VASP 6.6.1, with its usual datasets at 450 eV. rev-vdW-DF2 made the structures, from the proposals of the learned potential PET-MAD. RPBE, BEEF-vdW and r²SCAN+rVV10 are single points on those, with all lengths scaled to each one's own lattice. The face is an ideal one, in a small cell with no other defect, and energies are electronic unless they say otherwise. The slab is Mo18Si40, 10.2 Å thick with its lowest 18 atoms held, in a cell of 0.71 nm² by 23.8 Å. Its k-mesh is 3×3 for structures and 4×4 shifted for energies, which are extrapolated from a Gaussian smearing of 0.2 eV, and have a dipole correction. The slab's runs have no spin, and each state was tested for a magnet from one start in rev-vdW-DF2. Against rev-vdW-DF2's, lengths are +0.5% in RPBE, +0.0% in BEEF-vdW, -0.5% in r²SCAN+rVV10. The guest is counted from solid Cu, and the atom that it replaces from solid Si, which needn't be in equilibrium with this compound.", "search": "One Si atom was replaced in each of 4 of its planes. At each site, PET-MAD relaxed 32 starts up to 1.5 Å off the site, and DFT the lowest one or two that stayed within 2.4 Å of it and left the other atoms on theirs. Any structure in which whole planes of the film had slid was set aside, even if lower, since these values are for the unfaulted film. The guest may be lower between the atoms, on top of the face, or where a neighbour has filled the site, none of which is sought here, and nor is any barrier.", "known_errors": ["Our check against measurements, mostly quoted ones, had only lone atoms in pure metals, with no halogen and only two on a lattice site. It added the interstitials' zero-point energies. For the deepest H's energy against the enthalpy of solution in the bulk, in 14 cases (H), rev-vdW-DF2 was off by a mean 0.11 eV (24% of their mean size), and by 21% in the changes between them, which met our mark. The first figure is 42% in RPBE, 52% in BEEF-vdW and 23% in r²SCAN+rVV10. For the face's state against the deepest, beside the enthalpy of segregation, in 15 cases (C, S, Si and H), rev-vdW-DF2 was off by a mean 0.29 eV (23% of their mean size), and by 56% in the changes between them, which missed our mark. The first figure is 25% in RPBE, 25% in BEEF-vdW and 30% in r²SCAN+rVV10. Those on a lattice site were off by 0.70 eV (50%) and 0.75 eV (79%), against measurements that we had marked beforehand as weak.", "In random samples, the differences between a case's states and tops moved by a mean 0.01 eV (1% of their mean size) and at most 0.10 eV, in 174 cases, with two more k-points each way in rev-vdW-DF2. Lone atoms' formation energies then moved by a mean 0.01 eV (1% of their mean size) and at most 0.14 eV, in 171 cases. The Bader charges' grid wasn't tested.", "Our DFT code, a second code with its own datasets, differed on the energies between states and tops by a mean 0.02 eV (1% of their mean size) and at most 0.14 eV, in 122 cases, and in r²SCAN+rVV10 by a mean 0.02 eV (1% of their mean size) and at most 0.15 eV, in 122 cases. It didn't repeat the formation energies.", "On lattice sites, a larger slab moved those differences in rev-vdW-DF2 by a mean 0.11 eV (13% of their mean size) and at most 0.53 eV, in 18 cases, and the formation energies by a mean 0.09 eV (5% of their mean size) and at most 0.59 eV, in 20 cases.", "Between the atoms, a larger slab moved those differences in rev-vdW-DF2 by a mean 0.08 eV (4% of their mean size) and at most 0.37 eV, in 9 cases, and the formation energies by a mean 0.05 eV (4% of their mean size) and at most 0.20 eV, in 9 cases.", "With three times the starts, on the same potential, 1 of 119 states and 1 of 15 tops were new or over 0.05 eV lower."], "sites": [{"site_under_the_outermost_atoms_Å": 0.0, "the_guest_lies": "in the site", "formation_energy_eV": {"rev-vdW-DF2": 1.17, "RPBE": 1.03, "BEEF-vdW": 1.02, "r²SCAN+rVV10": 1.28, "range": "0.26 eV, 23% of their mean size", "signs": "agree"}, "energy_over_that_at_4.5_Å_eV": {"rev-vdW-DF2": 0.08, "RPBE": -0.1, "BEEF-vdW": -0.16, "r²SCAN+rVV10": 0.1, "range": "0.26 eV, 236% of their mean size", "signs": "differ"}, "in_rev-vdW-DF2": {"move_off_the_site_Å": 0.39, "height_over_the_clean_face's_outermost_atoms_Å": 0.12, "nearest_neighbours_Å": {"Si": [2.36, 2.71, 2.75], "Mo": [2.62, 2.68]}, "bader_charge_e": -0.06, "largest_move_of_a_film_atom_Å": 0.22, "it_and_its_neighbours_Å": "Cu 0.00 0.00 0.12; Si -2.33 -0.37 0.07; Mo 1.47 -1.69 -1.24; Mo -1.02 0.08 -2.35; Si -0.97 -2.32 -0.90; Si 1.44 0.76 -2.09"}}, {"site_under_the_outermost_atoms_Å": 0.6, "the_guest_lies": "in the site", "formation_energy_eV": {"rev-vdW-DF2": 0.91, "RPBE": 0.8, "BEEF-vdW": 0.81, "r²SCAN+rVV10": 0.99, "range": "0.19 eV, 22% of their mean size", "signs": "agree"}, "energy_over_that_at_4.5_Å_eV": {"rev-vdW-DF2": -0.18, "RPBE": -0.33, "BEEF-vdW": -0.37, "r²SCAN+rVV10": -0.19, "range": "0.19 eV, 71% of their mean size", "signs": "agree"}, "in_rev-vdW-DF2": {"move_off_the_site_Å": 0.17, "height_over_the_clean_face's_outermost_atoms_Å": -0.45, "nearest_neighbours_Å": {"Si": [2.43, 2.49, 2.59], "Mo": [2.68, 2.74, 2.86]}, "bader_charge_e": -0.12, "largest_move_of_a_film_atom_Å": 0.21, "it_and_its_neighbours_Å": "Cu 0.00 0.00 -0.45; Si 2.37 -0.31 -0.04; Si -1.79 0.71 -2.02; Si 1.21 0.49 -2.68; Mo 1.26 -2.00 -1.69; Mo -1.99 -1.71 -1.22; Mo -0.06 2.56 -1.73"}}, {"site_under_the_outermost_atoms_Å": 2.7, "the_guest_lies": "in the site", "formation_energy_eV": {"rev-vdW-DF2": 0.98, "RPBE": 1.02, "BEEF-vdW": 1.06, "r²SCAN+rVV10": 1.03, "range": "0.08 eV, 8% of their mean size", "signs": "agree"}, "energy_over_that_at_4.5_Å_eV": {"rev-vdW-DF2": -0.11, "RPBE": -0.12, "BEEF-vdW": -0.12, "r²SCAN+rVV10": -0.15, "range": "0.04 eV, 32% of their mean size", "signs": "agree"}, "in_rev-vdW-DF2": {"move_off_the_site_Å": 0.09, "height_over_the_clean_face's_outermost_atoms_Å": -2.8, "nearest_neighbours_Å": {"Si": [2.46, 2.49, 2.5, 2.55, 2.59], "Mo": [2.61, 2.65, 2.72, 2.75, 2.77]}, "bader_charge_e": -0.24, "largest_move_of_a_film_atom_Å": 0.18, "it_and_its_neighbours_Å": "Cu 0.00 0.00 -2.80; Si -1.76 -1.64 -3.33; Si -1.31 -0.43 -0.72; Si 1.10 1.49 -1.11; Si 0.01 2.28 -3.93; Si 1.29 -1.94 -3.94; Mo 2.52 -0.50 -2.34; Mo -1.82 0.68 -4.60; Mo -1.35 2.05 -1.64; Mo 0.03 -2.49 -1.62; Mo 1.38 0.42 -5.16"}}, {"site_under_the_outermost_atoms_Å": 4.5, "the_guest_lies": "in the site", "formation_energy_eV": {"rev-vdW-DF2": 1.09, "RPBE": 1.13, "BEEF-vdW": 1.18, "r²SCAN+rVV10": 1.18, "range": "0.09 eV, 8% of their mean size", "signs": "agree"}, "in_rev-vdW-DF2": {"move_off_the_site_Å": 0.05, "height_over_the_clean_face's_outermost_atoms_Å": -4.57, "nearest_neighbours_Å": {"Si": [2.46, 2.49, 2.54, 2.6, 2.61], "Mo": [2.63, 2.64, 2.71, 2.72, 2.72]}, "bader_charge_e": -0.22, "largest_move_of_a_film_atom_Å": 0.13, "it_and_its_neighbours_Å": "Cu 0.00 0.00 -4.57; Si -1.09 -1.50 -6.19; Si 1.03 0.31 -2.32; Si -0.05 -2.29 -3.47; Si -1.31 1.96 -3.47; Si 1.31 0.43 -6.78; Mo 2.52 0.75 -4.55; Mo -2.53 0.48 -5.16; Mo -1.45 -0.42 -2.32; Mo 0.03 2.46 -5.71; Mo 1.38 -2.05 -5.70"}}], "run_times": ["rev-vdW-DF2 single points on a crystal at several volumes in VASP, 3 runs (1 to 9 atoms): 395 to 502 s each on 16 vCPUs (AMD EPYC, Intel Xeon).", "RPBE single points on a crystal at several volumes in VASP, 3 runs (1 to 9 atoms): 23 to 166 s each on 16 vCPUs (AMD EPYC, Intel Xeon).", "BEEF-vdW single points on a crystal at several volumes in VASP, 3 runs (1 to 9 atoms): 333 to 733 s each on 16 vCPUs (AMD EPYC).", "r²SCAN+rVV10 single points on a crystal at several volumes in VASP, 3 runs (1 to 9 atoms): 81 to 584 s each on 16 vCPUs (AMD EPYC).", "a search with the learned potential PET-MAD, 5 runs (58 atoms): 34 to 64 s each on 16 vCPUs (AMD EPYC, Intel Xeon).", "rev-vdW-DF2 relaxation of a slab in VASP, with the learned potential PET-MAD choosing the steps, 6 runs (58 atoms): 481 to 841 s each on 16 vCPUs (AMD EPYC, Intel Xeon).", "rev-vdW-DF2 single point on a slab in VASP, with Bader's charges by critic2, 5 runs (58 atoms): 423 to 694 s each on 16 vCPUs (AMD EPYC, Intel Xeon).", "RPBE, BEEF-vdW and r²SCAN+rVV10 single points on a slab in VASP, 5 runs (58 atoms): 1,697 to 3,840 s each on 16 vCPUs (AMD EPYC, Intel Xeon).", "rev-vdW-DF2 test for spin in VASP, 5 runs (58 atoms): 707 to 1,662 s each on 16 vCPUs (AMD EPYC, Intel Xeon)."]}